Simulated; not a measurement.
{"fragment": "CH3C(CH2)(O)C(CH2)CH2", "formula": "C6H9O", "face": "Ru(10-11)", "about": "Part of a network of reactions for the thermal atomic layer deposition of Ru on itself. The slab was cut from the crystal at rev-vdW-DF2's lattice (a = 2.711, c = 4.276 Å), and is 6.5 Å thick, with its lowest 50% of atoms held. In rev-vdW-DF2 its surface energy is 10% above that of the lowest face that was tried, (0001). In rev-vdW-DF2's tests of this slab with Cl, CO and an adatom, a finer k-mesh than the energies' moved an energy of adsorption by up to 0.02 eV (1.0%), a wider cell (where the site was the same) by 0.008 eV (0.4%), and more held layers by 0.09 eV (4.8%), where the percentages are of those energies' mean size.", "method": "Plane-wave PAW DFT. rev-vdW-DF2 made the structures and vibrations, from starts that learned potentials proposed, and r²SCAN+rVV10, optB88-vdW and RPBE are single points on those structures. optB88-vdW is close kin to rev-vdW-DF2, so their agreement shows little, and RPBE has no dispersion, so it binds large fragments too weakly. A star marks what is adsorbed. Each fragment is alone in its cell on a clean face, where a film that grows is crowded and rough. Energies are electronic, with no zero-point energy unless they say so. The slab is Ru56, with its lowest 28 atoms held, in a cell of 0.93 nm² by 25 Å, with a dipole correction. Its k-mesh is 2×2 shifted for structures and 3×3 for energies, which are extrapolated from a Gaussian smearing of 0.2 eV. Each energy had a search for lower electronic states. rev-vdW-DF2's also tested for a magnet, and the other methods have spin only where it found one. Free molecules and solids were relaxed in rev-vdW-DF2 too, in cells and meshes of their own, and each method has one cutoff for them and the slab. Atoms count as bonded within 1.22 times the sum of their covalent radii plus 0.1 Å, and hollows of different stacking aren't told apart. Wavenumbers are with the slab held still, so by the reduced mass the stretch of a bond to one of its atoms is too low, by up to about half where that atom is much the lighter.", "search": "The learned potential PET-MAD relaxed 112 starts, which were made by docking it at random sites. It then tried 96 changes to the lowest. Another learned potential relaxed 144 more starts. DFT relaxed 5 of the proposed structures.", "known_errors": ["Against 9 binding energies of H, O and small molecules on Ru, Rh and Ir, derived from measurements, the mean absolute error was 0.33 eV (29% of the mean size) in rev-vdW-DF2, 0.49 (43%) in r²SCAN+rVV10, 0.33 (29%) in optB88-vdW and 0.29 (25%) in RPBE. In rev-vdW-DF2, all of them were too strong. RPBE's error is mostly that of NH₃ and two alkanes, which it binds too weakly or not at all. In rev-vdW-DF2, 7 differences between them of over 0.2 eV (0.61 on average) were 25% off, and 100% had the right sign. So rev-vdW-DF2 missed our pass mark (0.2 eV and 25%, with differences under 50% off and 85% right in sign). Trends between faces are barely tested. No measured case had a halogen, a precursor or a large ligand, or was on Mo or a compound.", "A random 75 early fragments were searched again, about three times as hard and from another seed. In rev-vdW-DF2 that found a state over 0.1 eV lower (3% of a mean formation energy) in 6 of them, by at most 0.8 eV. The larger ones among them had had about 50 to 65 starts on PET-MAD, where later ones have 112."], "first_starts_that_became_something_else_on_PET-MAD": {"CH3C(O)C(CH2)CH2* + CH2*": 5, "CH3C(CH2)O* + CH2CCH2*": 4, "cyclo[C(C(CH2)2)(CH3)CH2O]*": 4, "cyclo[C(CH2)2C(CH3)(O)CH2]*": 3, "others": 10}, "formation_energy_eV": {"reaction": "6 CH4(g) + H2O(g) → CH3C(CH2)(O)C(CH2)CH2* + 8.5 H2(g)", "rev-vdW-DF2": 3.69, "r²SCAN+rVV10": 4.02, "optB88-vdW": 3.76, "RPBE": 6.6, "range": "2.91 eV, 64% of their mean size (0.33 eV without RPBE)", "signs": "agree"}, "in_rev-vdW-DF2": {"bonded": "C to 2 Ru (×2); C to 1 Ru (×2); H to 1 Ru; O to 2 Ru", "bonds_to_the_slab_Å": {"C1–Ru(s)": [2.26, 2.44], "C4–Ru(s)": [2.11], "C5–Ru(s)": [2.23], "C9–Ru(s)": [2.13, 2.45], "H10–Ru(s)": [2.0], "O16–Ru(s)": [2.01, 2.32]}, "own_bonds_Å": {"C1–C4": 1.45, "C4–C5": 1.45, "C4–C8": 1.55, "C8–C9": 1.54, "C9–H10": 1.15, "C8–C12": 1.53, "C8–O16": 1.45}, "bader_charge_e": -1.05, "bader_charges_e": {"C1": -0.22, "C4": -0.09, "C5": -0.2, "C8": 0.49, "C9": -0.24, "C12": 0.02, "O16": -0.96}, "work_function_eV": {"clean": 5.2, "with_it": 4.32}, "d_band_centre_of_the_bonded_atoms_when_clean_eV": -1.38, "largest_move_of_a_slab_atom_Å": 0.15, "wavenumbers_cm-1": "119 120 164 215 224 245 294 312 341 364 393 431 496 542 558 596 634 691 698 710 813 873 883 929 959 969 979 1035 1095 1123 1184 1253 1262 1342 1343 1370 1400 1424 1433 2404 2827 2911 2942 2961 3015 3018 3056 3061", "poses_and_their_eV_above_it_on_the_structures_mesh": [["C to 2 Ru (×2); C to 1 Ru (×2); H to 1 Ru; O to 2 Ru", 0.0], ["C to 2 Ru; C to 1 Ru (×3); O to 2 Ru", 0.05], ["C to 1 Ru (×3); C to 2 Ru; O to 2 Ru", 0.14], ["C to 1 Ru (×3); C to 3 Ru; O to 1 Ru", 0.28], ["C to 1 Ru (×3); C to 2 Ru; O to 2 Ru", 0.32]], "structure_Å": "C1 0.00 0.00 1.99; H2 0.98 -0.02 2.47; H3 -0.58 -0.94 2.12; C4 -0.77 1.23 2.07; C5 0.03 2.43 2.07; H6 -0.48 3.40 2.24; H7 1.03 2.39 2.52; C8 -2.32 1.22 2.24; C9 -2.91 2.52 1.67; H10 -4.03 2.46 1.91; H11 -2.60 3.41 2.24; C12 -2.67 1.02 3.72; H13 -2.25 0.08 4.08; H14 -3.76 0.99 3.83; H15 -2.27 1.85 4.33; O16 -2.87 0.09 1.53; Ru(s) 0.12 -1.44 0.02; Ru(s) 0.10 1.30 0.15; Ru(s) -2.17 2.69 -0.32; Ru(s) -4.75 2.69 0.06; Ru(s) -2.16 -0.05 -0.35; Ru(s) -4.72 -0.07 0.14"}, "run_times": ["a search for a fragment's poses with the learned potential PET-MAD (72 atoms): 366 s on 16 vCPUs (AMD EPYC).", "relaxations with a learned potential, and not DFT (72 atoms): 32 s on one shared H100.", "rev-vdW-DF2 relaxation of a slab, 6 runs (56 to 72 atoms): 27 to 240 s each on 16 vCPUs (AMD EPYC, Intel Xeon).", "rev-vdW-DF2 single point on a slab, with a search for lower electronic states, 4 runs (56 to 72 atoms): 19 to 1,179 s each on 16 vCPUs (AMD EPYC, Intel Xeon).", "r²SCAN+rVV10 single point on a slab, with a search for lower electronic states, 2 runs (56 to 72 atoms): 107 to 219 s each on 16 vCPUs (AMD EPYC, Intel Xeon).", "optB88-vdW single point on a slab, with a search for lower electronic states, 2 runs (56 to 72 atoms): 54 to 68 s each on 16 vCPUs (AMD EPYC, Intel Xeon).", "RPBE single point on a slab, with a search for lower electronic states, 2 runs (56 to 72 atoms): 29 to 49 s each on 16 vCPUs (AMD EPYC, Intel Xeon).", "rev-vdW-DF2 force constants of an adsorbate by finite differences in the DFT code, 3 runs (72 atoms): 310 to 1,264 s each on 16 vCPUs (AMD EPYC, Intel Xeon)."]}